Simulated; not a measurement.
{"series": "Guests making the same hops into vacancies of amorphous Ru₅₀Ti₅₀, in which only the guest changes", "guest": "In", "host": "amorphous Ru₅₀Ti₅₀", "what": "One In atom on a site of Ru or Ti, hopping into a vacancy of that site's element beside it. A real glass needn't diffuse by vacancies, which can close up, above all when it's warm.", "method": "Plane-wave PAW DFT in our DFT code, in neutral cells at the host's own lattice, with a Gaussian smearing of 0.1 eV and no vibrational terms. r²SCAN relaxed the atoms to about 0.025 eV/Å, and ran climbing-image elastic bands to 0.06, at the one k-point (¼, ¼, ¼) and without the program's default test that a top has only one unstable direction. Its energies are single points with a search for lower electronic states, on a shifted 2×2×2 mesh, with a smooth cutoff centred on 510 eV, and are extrapolated to no smearing. PBEsol and RPBE have the same structures, scaled to the host's volume in that functional, with no relaxation or search of their own, so a very low barrier can come out negative. They start from r²SCAN's state, or for a foreign guest from V to Ni afresh, with a moment on it.", "search": "The learned potential PET-MAD-S 1.6 tried 24 random vacancies, each with up to three of its nearest like atoms. 20 stayed open at both ends of a hop with a barrier, and each took its easiest such hop. r²SCAN ran 12 of them for the host's own atom, and these are among those that it confirmed. So they aren't a fair sample of all its sites, and probably favour that atom over a guest. A guest starts from that atom's band. The potential also relaxed three bowed paths for it, and r²SCAN ran the lowest that went another way, if that was about as low. Other neighbours' hops, and the vacancy's way back round the guest, weren't tried.", "definitions": "The substitution energy is that of exchanging a host atom for the guest, with both elements as reservoirs. It and the binding count from any lower state to which the host relaxed once its atom was put back (host_settled_by_eV). A vacancy's formation energy is against its own element too. The binding is positive where the guest makes the vacancy cheaper to form. The barrier is the path's top over its start. The activation over the host's own atom is the guest's barrier, less that atom's on the same hop and less the binding. An element's reference is its crystal, relaxed in each functional: body-centred tetragonal In; hexagonal close-packed Ru; hexagonal close-packed Ti. A rate is (kT/h) exp(−barrier/kT), with that prefactor assumed, for a guest that is already at the start. It ignores the hop back, and so is no rate of diffusion. Neighbours lie within 0.45 Å of the sum of the two covalent radii. Charges and volumes are Bader's, and are null where the program warned of unstable basins at or beside the guest, and for Be, whose charges proved erratic. Moments are Hirshfeld's, and in a host that is otherwise no magnet a small one on the cell alone may be an artefact. atoms_near lists those within 3.6 Å of the guest, by their x, y and z from it in Å. band is at the one k-point, and gives each image's distance of the guest from its start in Å, and its energy in eV. Of the other bands, an unfinished one was usually stopped as too high, so its top is no saddle, and one to no well ends under 0.05 eV below its top. band's_warnings are the program's own codes. estimated_change_at_a_relaxed_volume_eV comes from the pressures and the bulk modulus, and isn't included in any value.", "lab_check": "This missed its check. In 14 cases in glasses of metals alone, changes between guests in the main method's mean activation over the host's own atom were set against those in measured activation energies of diffusion (Hahn et al., 1987; Dörner and Mehrer, 1991; Sharma et al., 1994; Faupel et al., 2003). They were off by a mean of 0.28 eV, or 99% of their measured size, and 3 of the 6 over 0.3 eV had the right sign. No barrier, binding, substitution energy or vacancy's energy was checked by itself.", "known_errors": "Sites differ, and one guest's barriers in one host scatter by a median 60% of their mean. A missed path leaves a barrier too high. Twice as many bowed paths from another seed moved 48 barriers by a mean of 0.000 eV (0.0% of their mean size). Going from the one k-point to the mesh moved 1309 barriers of voids and vacancies by a mean of 0.05 eV (5% of their mean size), and a 3×3×3 mesh then moved 16 voids' barriers by a mean of 0.02 eV (1% of their mean size). VASP's r²SCAN, on the same structures, differed from 23 barriers by a mean of 0.005 eV (0.5% of their mean size). The test of a top's order left 13 voids' barriers unchanged, 12 of them in metallic glasses. Three more, in trial cells of nitrides, gave no comparison, as the repeat found a lower start. No larger cell was tried.", "the_host": {"cells": "3 periodic cells with no surface, chosen from four or five for a low energy and no strong Bragg peak, though so small a cell can be partly ordered or demixed. Learned potentials quenched them from the melt (NEP89, under 1 GPa, at about 100 K/ps; PET-MAD-S 1.6 at about 100 and 2000 K/ps). The learned PET-MAD-S 1.6 annealed each briefly and kept whichever of 510 or more local disturbances, swaps of unlike atoms among them, lowered it, and r²SCAN relaxed it to about zero stress. Such a glass can still settle further, and a deposited film can be more porous, less pure or crystalline.", "atoms_in_a_cell": {"Ru": 50, "Ti": 50}, "in_r²SCAN_without_spin": {"density_g_cm3": 8.17, "one_cell's_rough_bulk_modulus_GPa": 200, "states_at_the_Fermi_level_per_eV_and_atom": 0.7, "mean_Bader_charges_e": {"Ru": -1.29, "Ti": 1.29}}}, "over_the_hops": {"on_Ru_sites": {"substitution_energy_eV": {"count": 3, "r²SCAN's_range": [0.03, 1.0], "r²SCAN's_standard_error": 0.32, "methods'_agreement_beyond_0.05_eV": {"on_each_member's_sign": {"agree": 2, "disagree": 0, "too_close_to_tell": 1}, "on_each_pair's_order": {"agree": 2, "disagree": 0, "too_close_to_tell": 1}}}, "binding_to_the_vacancy_eV": {"count": 3, "r²SCAN's_range": [-0.11, 0.67], "r²SCAN's_standard_error": 0.25, "methods'_agreement_beyond_0.05_eV": {"on_each_member's_sign": {"agree": 1, "disagree": 0, "too_close_to_tell": 2}, "on_each_pair's_order": {"agree": 2, "disagree": 0, "too_close_to_tell": 1}}}, "barrier_eV": {"count": 3, "r²SCAN's_range": [0.25, 0.46], "r²SCAN's_standard_error": 0.06, "methods'_agreement_beyond_0.05_eV": {"on_each_member's_sign": {"agree": 3, "disagree": 0}, "on_each_pair's_order": {"agree": 3, "disagree": 0}}}, "activation_over_the_host's_own_atom_eV": {"count": 3, "r²SCAN's_range": [-0.92, -0.31], "r²SCAN's_standard_error": 0.18, "methods'_agreement_beyond_0.05_eV": {"on_each_member's_sign": {"agree": 3, "disagree": 0}, "on_each_pair's_order": {"agree": 3, "disagree": 0}}}}, "on_Ti_sites": {"substitution_energy_eV": {"count": 1, "methods'_agreement_beyond_0.05_eV": {"on_each_member's_sign": {"agree": 1, "disagree": 0}}}, "binding_to_the_vacancy_eV": {"count": 1, "methods'_agreement_beyond_0.05_eV": {"on_each_member's_sign": {"agree": 0, "disagree": 0, "too_close_to_tell": 1}}}, "barrier_eV": {"count": 1, "methods'_agreement_beyond_0.05_eV": {"on_each_member's_sign": {"agree": 1, "disagree": 0}}}, "activation_over_the_host's_own_atom_eV": {"count": 1, "methods'_agreement_beyond_0.05_eV": {"on_each_member's_sign": {"agree": 0, "disagree": 0, "too_close_to_tell": 1}}}}}, "hops": [{"hop": 1, "cell": 1, "between_sites_of": "Ru", "doubts": ["Some of these results are doubtful; see the notes after them."], "barrier_eV": {"r²SCAN": 0.46, "PBEsol": 0.51, "RPBE": 0.42}, "end_over_start_eV": {"r²SCAN": 0.42, "PBEsol": 0.5}, "substitution_energy_eV": {"r²SCAN": 0.96, "PBEsol": 0.93, "RPBE": 1.07}, "binding_to_the_vacancy_eV": {"r²SCAN": 0.67, "PBEsol": 0.65, "RPBE": 0.59}, "activation_over_the_host's_own_atom_eV": {"r²SCAN": -0.92, "PBEsol": -0.87, "RPBE": -0.85}, "barrier_of_the_host's_own_atom_eV": {"r²SCAN": 0.7, "RPBE": 0.68}, "vacancy's_formation_energy_with_no_guest_eV": {"r²SCAN": 1.43, "PBEsol": 1.34, "RPBE": 1.22}, "log10_of_the_hop's_rate_per_s": {"100 °C": {"r²SCAN": 6.7, "PBEsol": 6.0, "RPBE": 7.2, "spread": 1.2}, "400 °C": {"r²SCAN": 9.7, "PBEsol": 9.3, "RPBE": 10.0, "spread": 0.7}}, "in_r²SCAN": {"with_no_vacancy": {"distance_from_the_site_Å": 0.2, "neighbours": {"Ru": {"count": 4, "shortest_Å": 2.62, "mean_Å": 2.87}, "Ti": {"count": 8, "shortest_Å": 2.68, "mean_Å": 2.9}}, "charge_e": -0.63, "volume_Å³": 21.0, "moment_μB": 0.0}, "at_the_start": {"neighbours": {"Ru": {"count": 2, "shortest_Å": 2.71, "mean_Å": 2.73}, "Ti": {"count": 9, "shortest_Å": 2.76, "mean_Å": 2.96}}, "charge_e": -0.98, "volume_Å³": 24.5, "moment_μB": 0.0, "atoms_near": "Ru 1.59 -2.13 -0.50; Ru 2.64 0.57 0.52; Ti -2.44 -1.05 -0.78; Ti 0.51 1.66 2.19; Ti -1.89 -0.40 2.16; Ti 2.14 0.10 -2.01; Ti -0.83 1.28 -2.55; Ti -0.15 -1.73 -2.42; Ti 0.63 2.91 -0.34; Ti -2.36 1.89 0.57; Ti -0.56 -3.12 0.44"}, "at_the_top": {"neighbours": {"Ru": {"count": 4, "shortest_Å": 2.58, "mean_Å": 2.9}, "Ti": {"count": 6, "shortest_Å": 2.7, "mean_Å": 3.02}}, "volume_Å³": 22.7, "moment_μB": 0.0, "atoms_near": "Ru 1.33 -1.62 -1.51; Ti 0.20 2.28 1.44; Ru 2.45 1.11 -0.36; Ti -2.31 0.30 1.43; Ti -2.51 -0.53 -1.47; Ti -0.76 -2.82 -0.50; Ru 2.11 0.18 2.30; Ru 0.94 -2.46 1.78; Ti 2.94 -1.34 0.63; Ti -0.12 -0.71 3.37; Ru -1.90 -2.01 2.06; Ti 1.98 0.55 -2.85; Ti 0.46 3.31 -1.13; Ti -2.60 2.40 -0.27; Ti -0.36 -1.32 -3.33"}, "moving_most_across_the_top": "the guest", "at_the_end": {"neighbours": {"Ru": {"count": 5, "shortest_Å": 2.6, "mean_Å": 2.84}, "Ti": {"count": 6, "shortest_Å": 2.72, "mean_Å": 2.91}}, "charge_e": -0.37, "volume_Å³": 21.2, "moment_μB": 0.0}, "jump_Å": 1.5, "neighbours_left_behind": 5, "other_atoms_that_moved_over_1_Å": [], "band": [[0.0, 0.0], [0.1, 0.04], [0.4, 0.2], [0.7, 0.37], [1.0, 0.44], [1.3, 0.4], [1.5, 0.37]], "moved_with_spin": false, "rise_in_the_cell's_pressure_from_start_to_top_GPa": 0.32, "estimated_change_at_a_relaxed_volume_eV": {"barrier": 0.0}}, "notes_on_the_results": {"doubts": ["The end lies under 0.05 eV below the top, on the band or in the single points, so the guest may fall straight back."]}}, {"hop": 2, "cell": 1, "between_sites_of": "Ru", "barrier_eV": {"r²SCAN": 0.32, "PBEsol": 0.26, "RPBE": 0.25}, "end_over_start_eV": {"r²SCAN": 0.17, "PBEsol": 0.23, "RPBE": 0.18}, "substitution_energy_eV": {"r²SCAN": 1.0, "PBEsol": 0.98, "RPBE": 1.13}, "binding_to_the_vacancy_eV": {"r²SCAN": -0.11, "RPBE": -0.05}, "activation_over_the_host's_own_atom_eV": {"r²SCAN": -0.31, "PBEsol": -0.39, "RPBE": -0.36}, "barrier_of_the_host's_own_atom_eV": {"r²SCAN": 0.74, "PBEsol": 0.69, "RPBE": 0.67}, "vacancy's_formation_energy_with_no_guest_eV": {"r²SCAN": 1.45, "PBEsol": 1.38, "RPBE": 1.3}, "log10_of_the_hop's_rate_per_s": {"100 °C": {"r²SCAN": 8.6, "PBEsol": 9.4, "RPBE": 9.5, "spread": 0.9}, "400 °C": {"r²SCAN": 10.8, "PBEsol": 11.2, "RPBE": 11.2, "spread": 0.4}}, "in_r²SCAN": {"with_no_vacancy": {"distance_from_the_site_Å": 0.2, "neighbours": {"Ru": {"count": 4, "shortest_Å": 2.66, "mean_Å": 2.83}, "Ti": {"count": 7, "shortest_Å": 2.72, "mean_Å": 2.81}}, "charge_e": -0.58, "volume_Å³": 20.6, "moment_μB": 0.0}, "at_the_start": {"neighbours": {"Ru": {"count": 3, "shortest_Å": 2.84, "mean_Å": 3.09}, "Ti": {"count": 8, "shortest_Å": 2.73, "mean_Å": 2.88}}, "charge_e": -0.91, "volume_Å³": 24.4, "moment_μB": 0.0}, "at_the_top": {"neighbours": {"Ru": {"count": 1, "shortest_Å": 2.76, "mean_Å": 2.76}, "Ti": {"count": 8, "shortest_Å": 2.63, "mean_Å": 2.91}}, "volume_Å³": 25.7, "moment_μB": 0.0}, "moving_most_across_the_top": "the guest", "at_the_end": {"neighbours": {"Ru": {"count": 3, "shortest_Å": 2.91, "mean_Å": 3.06}, "Ti": {"count": 8, "shortest_Å": 2.68, "mean_Å": 2.93}}, "charge_e": -0.93, "volume_Å³": 25.6, "moment_μB": 0.0, "cell's_moment_μB": 0.6}, "jump_Å": 1.88, "neighbours_left_behind": 5, "other_atoms_that_moved_over_1_Å": [], "band": [[0.0, 0.0], [0.3, 0.07], [0.8, 0.23], [1.3, 0.33], [1.6, 0.3], [1.8, 0.27], [1.9, 0.26]], "moved_with_spin": false, "rise_in_the_cell's_pressure_from_start_to_top_GPa": 0.16, "estimated_change_at_a_relaxed_volume_eV": {"barrier": 0.0}}}, {"hop": 3, "cell": 2, "between_sites_of": "Ru", "barrier_eV": {"r²SCAN": 0.25, "PBEsol": 0.11, "RPBE": 0.15}, "end_over_start_eV": {"r²SCAN": -0.08, "PBEsol": -0.21, "RPBE": -0.16}, "substitution_energy_eV": {"r²SCAN": 0.03, "PBEsol": 0.04, "RPBE": 0.24}, "binding_to_the_vacancy_eV": {"RPBE": -0.03}, "activation_over_the_host's_own_atom_eV": {"PBEsol": -0.51, "RPBE": -0.47}, "vacancy's_formation_energy_with_no_guest_eV": {"PBEsol": 1.84, "RPBE": 1.68}, "log10_of_the_hop's_rate_per_s": {"100 °C": {"r²SCAN": 9.5, "PBEsol": 11.5, "RPBE": 10.8, "spread": 2.0}, "400 °C": {"r²SCAN": 11.3, "PBEsol": 12.4, "RPBE": 12.0, "spread": 1.1}}, "in_r²SCAN": {"with_no_vacancy": {"distance_from_the_site_Å": 0.3, "neighbours": {"Ru": {"count": 8, "shortest_Å": 2.66, "mean_Å": 2.82}, "Ti": {"count": 5, "shortest_Å": 2.75, "mean_Å": 2.91}}, "charge_e": 0.03, "volume_Å³": 16.7, "moment_μB": 0.0}, "at_the_start": {"neighbours": {"Ru": {"count": 7, "shortest_Å": 2.63, "mean_Å": 2.84}, "Ti": {"count": 5, "shortest_Å": 2.76, "mean_Å": 2.93}}, "charge_e": -0.03, "volume_Å³": 18.1, "moment_μB": 0.0, "cell's_moment_μB": 0.9}, "at_the_top": {"neighbours": {"Ru": {"count": 6, "shortest_Å": 2.64, "mean_Å": 2.92}, "Ti": {"count": 6, "shortest_Å": 2.65, "mean_Å": 3.03}}, "charge_e": -0.09, "volume_Å³": 19.8, "moment_μB": 0.0, "cell's_moment_μB": 0.5, "atoms_near": "Ru -1.93 -1.80 0.15; Ti 1.74 2.00 -0.03; Ru -1.40 0.23 2.32; Ru 1.17 0.60 -2.38; Ti -0.83 -1.09 -2.41; Ti 1.62 -0.58 2.27; Ru -0.20 -2.22 2.00; Ti -3.16 0.18 -0.38; Ru 3.21 -0.08 -0.11; Ru 0.55 2.27 2.22; Ti 2.24 -2.47 -0.22; Ti -1.93 2.47 1.25; Ru 0.02 -3.46 -0.36"}, "moving_most_across_the_top": "the guest", "at_the_end": {"neighbours": {"Ru": {"count": 6, "shortest_Å": 2.74, "mean_Å": 2.9}, "Ti": {"count": 7, "shortest_Å": 2.66, "mean_Å": 2.97}}, "charge_e": -0.25, "volume_Å³": 20.0, "moment_μB": 0.0}, "jump_Å": 2.21, "neighbours_left_behind": 6, "other_atoms_that_moved_over_1_Å": [], "band": [[0.0, 0.0], [0.1, 0.1], [0.2, 0.09], [0.3, 0.11], [0.9, 0.19], [1.1, 0.21], [1.4, 0.19], [1.9, 0.09], [2.1, 0.01], [2.2, -0.04]], "moved_with_spin": false, "rise_in_the_cell's_pressure_from_start_to_top_GPa": -0.31, "estimated_change_at_a_relaxed_volume_eV": {"barrier": 0.0}}}, {"hop": 4, "cell": 3, "between_sites_of": "Ti", "substitution_energy_eV": {"r²SCAN": 1.0, "RPBE": 1.12}, "activation_over_the_host's_own_atom_eV": {"r²SCAN": 0.1, "PBEsol": 0.17, "RPBE": 0.03}, "vacancy's_formation_energy_with_no_guest_eV": {"r²SCAN": 2.28, "PBEsol": 2.26, "RPBE": 2.06}, "log10_of_the_hop's_rate_per_s": {"100 °C": {"r²SCAN": -2.8, "PBEsol": -2.7, "RPBE": -0.5, "spread": 2.3}, "400 °C": {"r²SCAN": 4.5, "PBEsol": 4.5, "RPBE": 5.7, "spread": 1.2}}, "in_r²SCAN": {"with_no_vacancy": {"distance_from_the_site_Å": 0.2, "neighbours": {"Ru": {"count": 7, "shortest_Å": 2.66, "mean_Å": 2.77}, "Ti": {"count": 6, "shortest_Å": 2.67, "mean_Å": 3.04}}, "charge_e": 0.05, "volume_Å³": 17.0, "moment_μB": 0.0}, "at_the_start": {"neighbours": {"Ru": {"count": 7, "shortest_Å": 2.7, "mean_Å": 2.77}, "Ti": {"count": 3, "shortest_Å": 2.74, "mean_Å": 2.86}}, "charge_e": 0.11, "volume_Å³": 17.9, "moment_μB": 0.0}, "at_the_top": {"neighbours": {"Ru": {"count": 7, "shortest_Å": 2.6, "mean_Å": 2.89}, "Ti": {"count": 3, "shortest_Å": 2.65, "mean_Å": 2.92}}, "charge_e": 0.14, "volume_Å³": 18.7, "moment_μB": 0.0}, "moving_most_across_the_top": "the guest", "jump_Å": 2.59, "neighbours_left_behind": 5, "other_atoms_that_moved_over_1_Å": ["Ru 1.3"], "band": [[0.0, 0.0], [0.1, 0.09], [0.8, 0.75], [1.6, 1.15], [2.1, 0.91], [2.4, 0.41], [2.6, -0.1], [2.6, 0.25], [2.5, 0.11], [2.6, 0.06]], "band's_warnings": ["neb_end_point"], "moved_with_spin": false, "rise_in_the_cell's_pressure_from_start_to_top_GPa": 0.53, "estimated_change_at_a_relaxed_volume_eV": {"barrier": 0.02}}}], "run_times": ["r²SCAN relaxations and elastic bands in our DFT code, for a hop into a vacancy, 4 runs (99 atoms): 27 to 46 s each on one H200.", "searches for lower electronic states, and single points in r²SCAN, PBEsol and RPBE, in our DFT code, 6 runs (99 to 100 atoms): 41 to 124 s each on one H200.", "a search for paths on the learned potential PET-MAD-S 1.6, 4 runs (99 atoms): 207 to 516 s each on 4 vCPUs (AMD EPYC, Intel Xeon).", "r²SCAN relaxations and elastic bands in our DFT code, for a hop into a vacancy, 4 runs (99 atoms): 25 to 47 s each on one H100.", "searches for lower electronic states, and single points in r²SCAN, PBEsol and RPBE, in our DFT code, 9 runs (99 to 100 atoms): 37 to 140 s each on one H100.", "r²SCAN relaxations in our DFT code, of a guest on the host's site, 4 runs (100 atoms): 177 to 278 s each on 8 vCPUs (AMD EPYC 9755, Intel Xeon 6975P-C).", "r²SCAN relaxation of an element's crystal in our DFT code, 3 runs (1 to 2 atoms): 12 to 19 s each on 8 vCPUs (AMD EPYC).", "PBEsol relaxation of an element's crystal in our DFT code, 3 runs (1 to 2 atoms): 8 to 16 s each on 8 vCPUs (AMD EPYC).", "RPBE relaxation of an element's crystal in our DFT code, 3 runs (1 to 2 atoms): 8 to 20 s each on 8 vCPUs (AMD EPYC)."]}